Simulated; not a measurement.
{"formula": "CaMnNiP2", "space_group": "I-4m2", "property": "band gap", "method": {"name": "HSE06, without phonons or spin–orbit coupling", "program": "dft", "known_error": "In our tests HSE06 closed several narrow gaps, of up to 0.3 eV, and an optical one of 0.75 eV. A zero can also be false where the real crystal has a lower symmetry."}, "notes": ["The run keeps the crystal's symmetry, so it could miss a gap that needs orbitals or charges to order.", "The remaining notes are on the crystal's structure and ground state.", "r²SCAN can give a metal moments that are too large, or that the real one lacks, and can choose the wrong order."], "structure": {"cell": {"a": 3.92, "c": 9.918}, "sites": [["Ca", "2a", 0, 0, 0], ["Mn", "2c", 0, 0.5, 0.25], ["Ni", "2d", 0, 0.5, 0.75], ["P", "4e", 0, 0, 0.3764]], "relaxed_in": "r²SCAN", "starting_structure": "a calculated one from the Alexandria database"}, "values": {"band_gap_eV": 0.0}, "ground_state": {"method": "r²SCAN", "program": "dft", "energy_above_hull_meV_per_atom": 87, "band_gap_eV": 0.0, "magnetic_order": "ferromagnetic"}, "notes_on_the_results": {"notes": ["Neither spin has a gap at the Fermi level in HSE06."]}, "run_times": {"this_property": ["HSE06 single point with band energies (5 atoms, 243 k-points, bands at 8 k-points, spin-polarised): 34 s on 16 vCPUs (AMD EPYC).", "HSE06 single point (5 atoms, 243 k-points, spin-polarised): 25 s on 16 vCPUs (AMD EPYC).", "Together these used 16 vCPU-minutes."]}}